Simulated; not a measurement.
{"material": "amorphous Al₇₀Ta₂₄Ti₆ oxide", "nominal_atomic_percent": {"Al": 25.27, "O": 63.9, "Ta": 8.66, "Ti": 2.17}, "how_its_cells_were_made": "The learned potential PET-MAD-S 1.6 cooled 6 melts of about 99 atoms (starting temperature 3800 to 4300 K) at 83 to 94 K/ps, with its pressure corrected to DFT's, to 45% of their starting temperature, and then to 300 K in a few ps. VASP, in r²SCAN+rVV10 without spin, then relaxed each glass's atoms and volume at 0 K. Springs kept the hot anions from pairing. So fast a quench leaves more disorder than a real glass has, and the composition may really crystallise or unmix.", "cells": 6, "density": {"method": "The volume that VASP's r²SCAN+rVV10 gave after the learned potential's quench.", "known_error": "It was 4% from the measured density (root mean square) in 45 oxide glasses and dense films.", "g_per_cm3": 4.89}, "thermal_conductivity": {"method": "Calculated by the harmonic theory of Allen and Feldman, in r²SCAN+rVV10 without spin, by our plane-wave PAW DFT code. That relaxed each cell's atoms again at its volume, to 0.003 eV/Å, and found its force constants by perturbation theory, at 500 eV and Γ. They were interpolated to 4×4×4 wavevectors, with the long-ranged forces of the Born charges. A mode's diffusivity sums its couplings to the others by the heat flux, and we gave that sum's delta function a Gaussian's standard deviation of 1.4 to 1.5 meV, which is four spacings of the lower half of the modes. The modes have Bose–Einstein statistics, and the structure is frozen at every temperature. Anharmonicity, the long free paths of sound waves, any electrons' heat and a film's interfaces are left out.", "known_error": "It usually reads low, and it failed its check on films. For about 55 bulk oxide glasses at room temperature, it gave a median 0.8 of the measured value, and 0.65 to 1.1 for eight in ten. About a quarter of those were measured as diffusivities, which we multiplied by our own heat capacities. For 19 oxide and nitride films the median was 0.8 too, but that range was 0.5 to 1.6, and it predicted the changes between one laboratory's films no better than assuming none. In–Zn and In–Ga–Zn oxides read 0.45 to 0.75, and no oxide of Hf or Zr could be checked. Other temperatures are nearly unchecked, and the cold values can be much lower still, as Si₃N₄'s was at 100 K.", "numerical_tests": "In tests on three to fourteen oxide cells each, other k-points, a higher cutoff or HSE06 moved the value at 300 K by under 2%. Twice the atoms moved Al₂O₃'s by 2%, and SiO₂'s by −1 ± 8%. VASP's force constants, with our own sum, agreed within 3% in two cells.", "at_300_k_w_per_m_k": 1.03, "its_standard_error_over_the_cells": 0.02, "by_cell_at_300_k_w_per_m_k": {"1": 0.955, "2": 1.05, "3": 1.02, "4": 1.01, "5": 1.03, "6": 1.12}, "thermal_diffusivity_at_300_k_mm2_per_s": 0.424, "by_temperature_w_per_m_k": {"100 K": 0.407, "150 K": 0.629, "200 K": 0.802, "250 K": 0.933, "300 K": 1.03, "400 K": 1.16, "500 K": 1.23, "600 K": 1.28}}, "minimum_thermal_conductivity": {"method": "Cahill and Pohl's formula, for comparison, with the speeds of sound from Voigt's averages of VASP's r²SCAN+rVV10 elastic constants. For those a learned potential proposed how the ions follow a strain.", "known_error": "For about 75 oxides and nitrides, the value at 300 K was a median 1.0 times the measured one, and 0.7 to 1.6 for eight in ten. Such cells' Young's moduli average about a fifth under the measured ones, so the speeds are probably a tenth low.", "longitudinal_and_transverse_speeds_km_per_s": [6.0, 3.28], "at_300_k_w_per_m_k": 1.2, "at_high_temperature_w_per_m_k": 1.4}, "thermodynamics": {"method": "Our harmonic sums over the same r²SCAN+rVV10 modes of our DFT code, at constant volume.", "known_error": "They weren't checked against measurements. They leave out anharmonicity, expansion, the glass transition and the configurational entropy.", "heat_capacity_j_per_g_k": {"100 K": 0.164, "150 K": 0.271, "200 K": 0.364, "250 K": 0.438, "300 K": 0.497, "400 K": 0.576, "500 K": 0.624, "600 K": 0.654}, "vibrational_entropy_at_300_k_j_per_k_and_mole_of_atoms": 15.3, "zero_point_energy_mev_per_atom": 84.8}, "vibrations": {"method": "Our sums over the same harmonic r²SCAN+rVV10 modes and Allen–Feldman diffusivities of our DFT code, with the cells pooled. A participation ratio is 1 where all atoms share a mode's energy equally.", "known_error": "They weren't checked against measurements. In four cells of various glasses, VASP's wavenumbers agreed within about 5 cm⁻¹ (root mean square). So small a cell describes the lowest band poorly, and overstates a localised mode's participation ratio.", "columns": ["per cent of the modes", "their mean diffusivity in mm²/s", "per cent of the conductivity at 300 K", "their mean participation ratio at Γ", "per cent of the infrared intensity at Γ, by the Born charges of every cell"], "by_wavenumber_per_cm": {"0 to 100": [5.2, 0.669, 12.1, 0.17, 0.6], "100 to 200": [12.0, 0.467, 18.6, 0.34, 2.7], "200 to 300": [15.1, 0.477, 22.3, 0.46, 7.4], "300 to 400": [14.2, 0.452, 17.9, 0.45, 10.7], "400 to 500": [12.5, 0.373, 11.3, 0.41, 13.8], "500 to 600": [11.8, 0.321, 7.7, 0.37, 18.1], "600 to 700": [9.7, 0.286, 4.6, 0.31, 20.8], "700 to 800": [8.0, 0.273, 2.9, 0.27, 13.6], "800 to 900": [6.8, 0.261, 1.8, 0.22, 7.6], "900 to 1000": [4.2, 0.203, 0.7, 0.11, 4.0], "1000 to 1100": [0.6, 0.076, 0.0, 0.04, 0.8]}}, "dielectric_response": {"method": "Perturbation theory in r²SCAN+rVV10 by our DFT code, on a shifted 2×2×2 mesh, with the ions' part from the harmonic modes at Γ. One soft mode can dominate that part in a cell, so these are medians over every cell.", "known_error": "These weren't themselves checked against measurements. In 356 oxide cells both constants were a median 2% above those of a method in VASP, whose static constant erred by about 25% against measured oxides. That one was 1.6 to 1.8 times too high for five of nine films with much La or Zr, and only 0.4 to 0.6 of the four highest measured constants, those of Nb₂O₅, SrTa₂O₆, LaLuO₃ and a bismuth borate.", "electronic_dielectric_constant": 3.42, "static_dielectric_constant": 13.2, "mean_born_charges_e": {"Al": 3.0, "O": -2.05, "Ta": 5.3, "Ti": 4.16}}, "run_times": ["r²SCAN+rVV10 relaxation, perturbation theory with a field and Allen–Feldman sums in our DFT code, 6 runs (97 to 100 atoms): 346 to 475 s each on 16 vCPUs (AMD EPYC)."]}